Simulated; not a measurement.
{"formula": "C9H16B9CoP2", "space_group": "P-1", "property": "effective masses", "method": {"name": "r²SCAN+rVV10 without spin–orbit coupling or phonons, as the bare bands' conductivity masses, averaged over each edge's carriers at 300 K", "program": "The DFT code and BoltzTraP2 26.3.1"}, "notes": ["A carrier's mass is the harmonic mean over directions.", "The distance to the next band is the least at one k-point, among the states within 0.1 eV of the edge.", "A density-of-states mass gives the effective density of states at 300 K, and can lie under the conductivity mass where a band isn't parabolic.", "Coordinates of k are in the reciprocal axes of the conventional cell."], "caution": "Some of these results are doubtful; see the notes after them.", "values": {"electron_mass_mₑ": 4.9, "electron_masses_by_direction_mₑ": {"at 11° from a": 3.4, "at 16° from [01−1]": 4.1, "at 11° from [1−1−1]": 15}, "electron_density_of_states_mass_mₑ": 4.2, "effective_density_of_conduction_states_at_300_K_per_cm3": 2.1e+20, "conduction_bottom_at": "zone-boundary point k = (0.5, 0, 0.5)", "distance_to_the_next_conduction_band_eV": 0.07, "hole_mass_mₑ": 8.8, "hole_masses_by_direction_mₑ": {"at 3° from c": 4.5, "at 4° from a": 13, "at 4° from the normal to the ac plane": 24}, "hole_density_of_states_mass_mₑ": 6.9, "effective_density_of_valence_states_at_300_K_per_cm3": 4.5e+20, "valence_top_at": "zone-boundary point k = (0.5, 0, 0)", "distance_to_the_next_valence_band_eV": 0.17}, "structure": {"cell": {"a": 7.082, "b": 9.096, "c": 11.712, "alpha": 75.49, "beta": 85.13, "gamma": 78.92}, "sites": [["Co", "2i", 0.1921, 0.4521, 0.2559], ["B", "2i", 0.0044, 0.1851, 0.8411], ["B", "2i", 0.0165, 0.6514, 0.2825], ["B", "2i", 0.0229, 0.6277, 0.1349], ["B", "2i", 0.1333, 0.8106, 0.28], ["B", "2i", 0.1558, 0.7731, 0.0418], ["B", "2i", 0.2186, 0.8814, 0.1336], ["B", "2i", 0.2518, 0.6198, 0.3382], ["B", "2i", 0.3803, 0.765, 0.2407], ["B", "2i", 0.3998, 0.7397, 0.0913], ["C", "2i", 0.0087, 0.6854, 0.7046], ["C", "2i", 0.0794, 0.316, 0.4], ["C", "2i", 0.1358, 0.256, 0.2182], ["C", "2i", 0.279, 0.2483, 0.3912], ["C", "2i", 0.3138, 0.2091, 0.2781], ["C", "2i", 0.3558, 0.8868, 0.6767], ["C", "2i", 0.3891, 0.844, 0.5668], ["C", "2i", 0.4325, 0.2229, 0.4677], ["C", "2i", 0.4992, 0.8597, 0.7546], ["P", "2i", 0.2885, 0.553, 0.068], ["P", "2i", 0.4677, 0.5464, 0.2287], ["H", "2i", 0.0084, 0.3585, 0.4736], ["H", "2i", 0.0818, 0.8946, 0.3448], ["H", "2i", 0.1024, 0.4113, 0.9064], ["H", "2i", 0.1225, 0.3675, 0.654], ["H", "2i", 0.1144, 0.2464, 0.1303], ["H", "2i", 0.1275, 0.827, 0.9399], ["H", "2i", 0.1542, 0.1, 0.8619], ["H", "2i", 0.1576, 0.6402, 0.7249], ["H", "2i", 0.2319, 1.0126, 0.0927], ["H", "2i", 0.213, 0.9434, 0.6987], ["H", "2i", 0.2912, 0.5746, 0.4398], ["H", "2i", 0.2704, 0.8673, 0.5083], ["H", "2i", 0.407, 0.2533, 0.552], ["H", "2i", 0.4726, 0.8935, 0.8377], ["H", "2i", 0.4655, 0.2322, 0.9726], ["H", "2i", 0.5063, 0.8128, 0.2726]], "relaxed_in": "r²SCAN+rVV10", "starting_structure": "a measured one from the Crystallography Open Database"}, "ground_state": {"method": "r²SCAN+rVV10", "program": "dft", "energy_above_hull_meV_per_atom": 188, "magnetic_order": "none"}, "notes_on_the_results": {"notes": ["HSE06 puts the valence top at zone-boundary point k = (0.5, 0.5, 0), so the holes' masses may differ from these.", "The remaining notes are on the crystal's structure and ground state.", "In our tests on crystals of molecules, so narrow a gap in r²SCAN+rVV10 was typically 40 to 50% narrower than HSE06's."], "on_the_method": {"known_error": "We have no test on crystals of molecules or on bands as narrow as its electrons' and holes', whose masses depend strongly on the functional, and whose real carriers often hop as small polarons."}}, "run_times": {"this_property": ["r²SCAN+rVV10 single point with band energies, 5 runs (74 atoms, 18 k-points): from 13 s (bands at 20 k-points) to 66 s (bands at 320 k-points) on 16 vCPUs, summing to 3.9 min.", "BoltzTraP2, band interpolation and Boltzmann transport (74 atoms, 5 bands, 322 irreducible k-points): 3 s on 4 vCPUs (AMD EPYC).", "Together these used 62 vCPU-minutes."]}}